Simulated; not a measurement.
{"material": "amorphous Si₆₀B₃₂Al₈ oxynitride with 50% N", "nominal_atomic_percent": {"Al": 3.28, "B": 13.11, "N": 29.51, "O": 29.51, "Si": 24.59}, "how_its_cells_were_made": "The learned potential PET-MAD-S 1.6 cooled 6 melts of about 100 atoms (starting temperature 3800 to 4300 K) at 100 to 120 K/ps, with its pressure corrected to DFT's, to 45% of their starting temperature, and then to 300 K in a few ps. VASP, in r²SCAN+rVV10 without spin, then relaxed each glass's atoms and volume at 0 K. Springs kept the hot anions from pairing. So fast a quench leaves more disorder than a real glass has, and the composition may really crystallise or unmix.", "caution": "Some of these results are doubtful; see the notes after them.", "cell": "Number 1 of 6. One cell's values scatter about the glass's.", "atoms_in_the_cell": {"Al": 3, "B": 13, "N": 30, "O": 29, "Si": 25}, "structure": {"method": "A learned potential's quench, last relaxed in r²SCAN+rVV10 by our DFT code.", "cubic_cell_side_angstrom": 10.4, "positions_angstrom": {"Al": [[7.38, 7.84, 4.69], [3.22, 1.94, 8.8], [4.18, 4.13, 0.21]], "B": [[3.16, 8.52, 8.95], [8.2, 1.65, 1.13], [0.34, 2.84, 9.24], [5.57, 10.22, 2.17], [5.4, 3.62, 3.56], [8.2, 6.74, 7.31], [4.34, 1.98, 2.07], [2.4, 7.4, 3.0], [9.42, 2.64, 7.27], [5.01, 2.36, 5.64], [7.44, 9.8, 0.42], [3.57, 0.33, 5.06], [9.77, 3.83, 4.94]], "N": [[4.83, 1.05, 5.06], [5.26, 5.15, 7.35], [7.32, 7.52, 8.14], [10.37, 6.97, 10.38], [2.27, 9.62, 8.69], [6.23, 9.04, 5.98], [1.5, 2.0, 9.76], [6.07, 9.89, 0.85], [3.37, 2.84, 1.37], [2.96, 5.4, 6.48], [9.35, 3.2, 6.14], [4.31, 0.53, 2.13], [2.43, 0.46, 4.14], [8.3, 6.82, 5.88], [3.8, 7.7, 7.85], [0.25, 5.03, 5.13], [9.36, 5.97, 7.79], [8.18, 10.33, 7.69], [10.27, 9.96, 9.64], [3.62, 5.73, 9.76], [1.89, 0.32, 1.22], [4.83, 3.6, 4.91], [8.13, 5.59, 10.1], [9.71, 2.09, 8.52], [3.77, 8.52, 10.28], [8.07, 8.58, 0.08], [9.18, 3.29, 3.7], [8.27, 1.01, 2.3], [8.44, 3.08, 0.85], [3.46, 9.72, 6.14]], "O": [[9.69, 6.96, 2.84], [8.5, 9.0, 4.06], [1.76, 6.92, 1.89], [10.09, 0.93, 4.3], [4.88, 6.28, 4.74], [5.86, 4.25, 0.55], [0.83, 7.13, 6.22], [4.39, 6.45, 1.95], [5.49, 2.42, 6.93], [0.81, 10.21, 6.33], [5.39, 2.53, 2.75], [3.09, 8.6, 2.86], [6.03, 4.72, 3.1], [6.99, 3.41, 8.85], [10.08, 9.11, 1.67], [6.09, 9.82, 3.37], [2.41, 6.65, 4.13], [4.19, 0.83, 9.68], [0.27, 4.21, 9.42], [4.27, 3.32, 8.97], [2.56, 1.5, 7.28], [5.55, 9.53, 8.36], [5.91, 7.06, 0.04], [6.68, 7.26, 3.22], [7.49, 1.16, 4.89], [0.67, 8.92, 3.98], [8.01, 0.7, 10.34], [0.56, 2.54, 1.87], [10.34, 4.88, 1.63]], "Si": [[0.24, 6.43, 1.63], [3.81, 5.97, 8.01], [5.48, 6.24, 3.19], [1.43, 0.12, 9.98], [9.73, 5.62, 9.4], [0.86, 10.35, 4.71], [4.52, 5.07, 5.77], [9.87, 6.19, 6.16], [9.05, 0.53, 8.91], [2.19, 10.33, 7.12], [6.24, 0.14, 4.82], [7.35, 7.12, 9.83], [5.63, 3.62, 8.02], [7.1, 9.14, 7.58], [4.34, 6.94, 0.36], [9.65, 3.5, 2.06], [2.85, 10.18, 2.56], [9.72, 8.56, 3.15], [4.87, 9.85, 10.03], [1.7, 5.98, 5.44], [7.33, 4.08, 10.36], [1.87, 2.07, 1.11], [9.77, 8.6, 0.16], [4.67, 8.87, 6.92], [8.68, 1.57, 3.81]]}}, "density": {"method": "The volume that VASP's r²SCAN+rVV10 gave after the learned potential's quench.", "known_error": "It was 4% from the measured density (root mean square) in 45 oxide glasses and dense films.", "g_per_cm3": 2.67}, "thermal_conductivity": {"method": "Calculated by the harmonic theory of Allen and Feldman, in r²SCAN+rVV10 without spin, by our plane-wave PAW DFT code. That relaxed the cell's atoms again at its volume, to 0.003 eV/Å, and found its force constants by perturbation theory, at 500 eV and Γ. They were interpolated to 4×4×4 wavevectors, with the long-ranged forces of the Born charges. A mode's diffusivity sums its couplings to the others by the heat flux, and we gave that sum's delta function a Gaussian's standard deviation of 1.9 meV, which is four spacings of the lower half of the modes. The modes have Bose–Einstein statistics, and the structure is frozen at every temperature. Anharmonicity, the long free paths of sound waves, any electrons' heat and a film's interfaces are left out.", "known_error": "It usually reads low, and it failed its check on films. For about 55 bulk oxide glasses at room temperature, it gave a median 0.8 of the measured value, and 0.65 to 1.1 for eight in ten. About a quarter of those were measured as diffusivities, which we multiplied by our own heat capacities. For 19 oxide and nitride films the median was 0.8 too, but that range was 0.5 to 1.6, and it predicted the changes between one laboratory's films no better than assuming none. In–Zn and In–Ga–Zn oxides read 0.45 to 0.75, and no oxide of Hf or Zr could be checked. Other temperatures are nearly unchecked, and the cold values can be much lower still, as Si₃N₄'s was at 100 K.", "cautions": ["Some of these results are doubtful; see the notes after them."], "at_300_k_w_per_m_k": 1.1, "along_x_y_and_z_at_300_k_w_per_m_k": [0.984, 1.15, 1.18], "by_temperature_w_per_m_k": {"100 K": 0.439, "150 K": 0.678, "200 K": 0.861, "250 K": 0.999, "300 K": 1.1, "400 K": 1.25, "500 K": 1.34, "600 K": 1.4}, "notes_on_the_results": {"cautions": ["In this cell, halving or doubling the Gaussian changes the value at 100 K by 10%."]}}, "dielectric_response": {"method": "Perturbation theory in r²SCAN+rVV10 by our DFT code, on a shifted 2×2×2 mesh, with the ions' part from the harmonic modes at Γ. One soft mode can dominate that part in a cell.", "known_error": "These weren't themselves checked against measurements. In 356 oxide cells both constants were a median 2% above those of a method in VASP, whose static constant erred by about 25% against measured oxides. That one was 1.6 to 1.8 times too high for five of nine films with much La or Zr, and only 0.4 to 0.6 of the four highest measured constants, those of Nb₂O₅, SrTa₂O₆, LaLuO₃ and a bismuth borate.", "electronic_dielectric_constant": 3.18, "static_dielectric_constant": 6.23, "mean_born_charges_e": {"Al": 2.83, "B": 2.17, "N": -2.15, "O": -1.85, "Si": 3.25}}, "notes_on_the_results": {"caution": ["In this cell, as last relaxed in r²SCAN+rVV10 by our DFT code, boron has only two neighbours within 2 Å at 1 of 13 sites. The learned potential's fast quench often leaves such atoms, which a real glass needn't have. In r²SCAN+rVV10, cells with them typically have a harmonic mode at 1,800 to 2,100 cm⁻¹, which cells without them lack."]}, "run_times": ["r²SCAN+rVV10 relaxation, perturbation theory with a field and Allen–Feldman sums in our DFT code (100 atoms): 312 s on 16 vCPUs (AMD EPYC)."]}